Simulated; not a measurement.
{"formula": "NaIrPbH6", "space_group": "F-43m", "property": "relaxed structure and formation energy", "method": {"name": "r²SCAN", "program": "dft", "known_error": "On compounds other than oxides and halides in our tests, it missed measured formation enthalpies by 0.06 eV per atom and volumes by 1.6% on average. Its competing phases and elements may have used any of our builds. Put on one zero, their energies agreed within 0.13 meV per atom in nine of ten, but about one magnetic run in fifty ended in another state."}, "notes": ["A learned potential took the relaxation's first steps, and DFT finished it. No distortion of lower symmetry was looked for, except any that an order of spins or orbitals brings, so the crystal may be unstable against one.", "The values with spin–orbit coupling rest on a further run, with no atom moved. All the others leave it out. In our tests on four compounds of Pb, formation energies lay 0.12 eV per atom below measured enthalpies on average without the coupling, and 0.03 below with it.", "The hull is built from a list of measured and predicted phases of these elements, in the same method. Most of those were relaxed by a learned potential and then loosely by DFT, which in a few left the potential's cell as it was.", "In our tests the cohesive energies of 22 transition metals missed by 0.4 eV per atom on average, and a compound carries its elements' errors in proportion.", "Without spin–orbit coupling, which lowers free atoms of Tl, Pb, Bi and Po, the cohesive energy is too high.", "The formation energy leaves out zero-point energy, which matters with so much hydrogen.", "The formation energy is relative to bcc Na, fcc Ir, fcc Pb and H₂ molecules.", "Our list of phases has no other structure of this formula, so none was compared.", "The gap in r²SCAN is typically 20 to 30% too narrow, by our tests."], "structure": {"cell": {"a": 7.43}, "sites": [["Na", "4a", 0, 0, 0], ["Ir", "4c", 0.25, 0.25, 0.25], ["Pb", "4b", 0.5, 0.5, 0.5], ["H", "24g", 0.0249, 0.25, 0.25]], "relaxed_in": "r²SCAN", "before_relaxation": {"source": "a calculated one, made by putting other elements into a structure from the Materials Project or the Crystallography Open Database and relaxing it with the learned potential PET-OMat", "space_group": "F-43m", "cell": {"a": 7.501}, "sites": [["Na", "4a", 0, 0, 0], ["Ir", "4c", 0.25, 0.25, 0.25], ["Pb", "4b", 0.5, 0.5, 0.5], ["H", "24g", 0.0253, 0.25, 0.25]]}}, "values": {"formation_energy_eV_per_atom": -0.216, "energy_above_hull_meV_per_atom": 0, "cohesive_energy_eV_per_atom": 3.0, "band_gap_eV": 2.33, "gap_is_direct": true, "least_direct_gap_eV": 2.33, "density_g_per_cm3": 6.94, "volume_Å3_per_atom": 11.39, "magnetic_order": "none", "formation_energy_with_spin_orbit_eV_per_atom": -0.186, "band_gap_with_spin_orbit_eV": 2.26, "least_direct_gap_with_spin_orbit_eV": 2.27, "dimensions_of_bonding": 3, "is_polar": false, "nearest_neighbours_Å": {"Ir–H": 1.67, "Na–H": 2.63, "Pb–H": 2.63}, "neighbours": {"Na": "12 H at 2.63 Å [NaH₁₂ cuboctahedron]", "Ir": "6 H at 1.67 Å [IrH₆ octahedron]", "Pb": "12 H at 2.63 Å [PbH₁₂ cuboctahedron]", "H": "1 Ir at 1.67 Å, 2 Na at 2.63 Å and 2 Pb at 2.63 Å"}, "shortest_distances_of_other_pairs_Å": {"Na–Ir": 3.22, "Ir–Pb": 3.22, "Na–Pb": 3.72}, "lowest_mixture_of_other_formulas": [{"formula": "Na2IrH7", "space_group": "Cmcm", "share_of_atoms": 0.556, "formation_energy_eV_per_atom": -0.366, "structure_is_from": "our own calculations"}, {"formula": "H2", "share_of_atoms": 0.278}, {"formula": "Pb", "share_of_atoms": 0.111}, {"formula": "Ir", "share_of_atoms": 0.056}], "energy_above_that_mixture_meV_per_atom": -12}, "notes_on_the_results": {"notes": ["Through its 12 H, Na shares faces with 4 Ir and 6 Pb, and corners with 12 Na. Through its 6 H, Ir shares faces with 4 Na and 4 Pb. Through its 12 H, Pb shares faces with 6 Na and 4 Ir, and corners with 12 Pb.", "The relaxed crystal is itself among the listed phases, one from Alexandria.", "No moments survive from a start with parallel spins.", "The band gap is direct, at X."]}, "run_times": {"relaxation_and_ground_state": ["The learned potential PET-MAD, first guess at the structure, which DFT may not use (9 atoms): 13 s on 4 vCPUs (AMD EPYC).", "r²SCAN single point, 3 runs (9 atoms): from 4 s (4×4×4 k-mesh) to 6 s (5×5×5 k-mesh, spin-polarised) on 4 vCPUs (Intel Xeon), summing to 15 s.", "r²SCAN relaxation (9 atoms, 5×5×5 k-mesh, 4 steps): 6 s on 4 vCPUs (Intel Xeon).", "r²SCAN single point with band energies, 2 runs (9 atoms, 5×5×5 k-mesh): 5 s (bands at 31 k-points) and 6 s (bands at 3 k-points) on 4 vCPUs (Intel Xeon).", "r²SCAN+SOC single point with band energies (9 atoms, 4×4×4 k-mesh, bands at 8 k-points): 7 s on 4 vCPUs (Intel Xeon).", "Together these used 3.5 vCPU-minutes."]}}